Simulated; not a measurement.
{"formula": "Mg2Pd9Sb", "space_group": "P4/mmm", "property": "Mössbauer parameters", "of": {"nucleus": "121Sb"}, "method": {"name": "r²SCAN", "program": "dft", "known_error": "In our tests its isomer shifts missed 16 measured ones by 0.5 mm/s on average, and its quadrupole couplings missed 83 measured ones of various elements, three of them Sb's, by 10% in the median."}, "notes": ["The parameters are for atoms at rest. Velocities are for the γ ray of 37.13 keV. The coupling is eQVzz, for the ground level's tabulated quadrupole moment Q of −543 mb (Stone, IAEA, INDC(NDS)-0833, 2021).", "The isomer shift is against InSb, from the density at the nucleus by a straight line that is fitted to the measured shifts of 16 sites. In our tests that line put InSb itself at +0.47 mm/s, and not at zero. How well it ranks similar crystals hasn't been tested.", "Spin–orbit coupling is left out, which can move the gradients at and beside Sb. In our tests it moved some heavy elements' by next to nothing, and Bi's in Bi₂Se₃ by over half."], "structure": {"cell": {"a": 3.973, "c": 11.811}, "sites": [["Mg", "2g", 0, 0, 0.3375], ["Pd", "1c", 0.5, 0.5, 0], ["Pd", "2e", 0, 0.5, 0.5], ["Pd", "2h", 0.5, 0.5, 0.3346], ["Pd", "4i", 0, 0.5, 0.1695], ["Sb", "1a", 0, 0, 0]], "relaxed_in": "r²SCAN", "starting_structure": "a calculated one from the Alexandria database"}, "values": {"sites": {"Sb": {"isomer_shift_mm_per_s": 0.21, "quadrupole_coupling_mm_per_s": -0.37, "Vzz_1e21_V_per_m2": 0.84, "asymmetry": 0, "Vzz_axis": "along c"}}}, "ground_state": {"method": "r²SCAN", "program": "dft", "energy_above_hull_meV_per_atom": 15, "magnetic_order": "none"}, "notes_on_the_results": {"notes": ["By Löwdin's projections, Sb's valence shell holds 1.65 s and 3.10 p electrons, of which the p orbital along the axis of Vzz holds 1.04 electrons, and the two across it 1.03 each on average. These counts move charge from anions to cations, so they compare only between sites with like neighbours, and to about 0.03 electron. In our tests an imbalance of under 0.2 electron followed the gradient poorly. In a few test crystals an s electron was worth about −19 mm/s of shift, and a p electron +1."]}, "run_times": {"this_property": ["r²SCAN single point with electric field gradients (12 atoms, 1,014 k-points): 16 s on 16 vCPUs (AMD EPYC).", "r²SCAN single point with electric field gradients (12 atoms, 486 k-points): 27 s on 4 vCPUs (AMD EPYC).", "r²SCAN single point (12 atoms, 486 k-points): 41 s on 4 vCPUs (AMD EPYC).", "Together these used 8.8 vCPU-minutes."]}}